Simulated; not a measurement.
{"series": "on bare Al(111): WL₆ dissociates at its bond to L", "what_changes": "the ligand L", "about": "These values are gathered from the members' own records, and the series may have further members that aren't given here. A pair of members is compared in the methods that have both. The methods disagree on it if two put it in opposite orders, each by more than any stated margin, and it's otherwise too close to tell if one is within that margin. Signs are counted likewise. A percentage is null where the mean size is within the margin. Agreement between methods doesn't show that they're right.", "quantities": [{"quantity": "the adsorption energy, in eV", "methods_and_checks": ["Plane-wave PAW DFT on slabs in the DFT code, with no zero-point terms. A learned potential proposed the structures, r²SCAN+rVV10 converged them, and any other method is a single point on those. This sort of step missed our check against measurements. Against 10 barriers from the gas to the dissociation of H₂, CH₄ and NH₃ on elemental metals, derived from experiments, r²SCAN+rVV10 was off by 0.34 eV on average (55% of their mean size), and too low in 9. Of 24 differences over 0.3 eV between those cases, r²SCAN+rVV10 had the right sign in 24, and was off by 0.26 eV (35%) on average. Most of the references are for a rigid face, where ours relaxes. That of H₂ on Ru is on the way in from the gas, where ours is a later saddle. No precursor was checked. RPBE has no dispersion term, so can put a state that dispersion binds, as it does a large adsorbed molecule, far too high. The methods' agreement is therefore also counted without it."], "members": [{"member": "CO", "r²SCAN+rVV10": -0.36, "rev-vdW-DF2": -0.33, "RPBE": 0.19}, {"member": "F", "note": "Its own record lists a doubt. Its path starts with one bond already parted, for which no saddle was located.", "r²SCAN+rVV10": -1.6, "rev-vdW-DF2": -1.23, "RPBE": -0.41}], "agreement": {"margin": 0.03, "all methods but RPBE": {"on_each_member's_sign": {"agree": 2, "disagree": 0}, "on_each_pair's_order": {"agree": 1, "disagree": 0}}, "all methods": {"on_each_member's_sign": {"agree": 1, "disagree": 1}, "on_each_pair's_order": {"agree": 1, "disagree": 0}}, "rev-vdW-DF2 against r²SCAN+rVV10": {"on_each_member's_sign": {"agree": 2, "disagree": 0}, "on_each_pair's_order": {"agree": 1, "disagree": 0}, "mean_difference": 0.2, "mean_absolute_difference_as_percent_of_the_mean_size": 20.4, "mean_absolute_difference_in_changes_between_members_as_percent_of_their_mean_size": 27.4}, "RPBE against r²SCAN+rVV10": {"on_each_member's_sign": {"agree": 1, "disagree": 1}, "on_each_pair's_order": {"agree": 1, "disagree": 0}, "mean_difference": 0.87, "mean_absolute_difference_as_percent_of_the_mean_size": 88.8, "mean_absolute_difference_in_changes_between_members_as_percent_of_their_mean_size": 51.6}}}, {"quantity": "the reaction energy, in eV", "methods_and_checks": ["Plane-wave PAW DFT on slabs in the DFT code, with no zero-point terms. A learned potential proposed the structures, r²SCAN+rVV10 converged them, and any other method is a single point on those. This sort of step missed our check against measurements. Against 10 barriers from the gas to the dissociation of H₂, CH₄ and NH₃ on elemental metals, derived from experiments, r²SCAN+rVV10 was off by 0.34 eV on average (55% of their mean size), and too low in 9. Of 24 differences over 0.3 eV between those cases, r²SCAN+rVV10 had the right sign in 24, and was off by 0.26 eV (35%) on average. Most of the references are for a rigid face, where ours relaxes. That of H₂ on Ru is on the way in from the gas, where ours is a later saddle. No precursor was checked. RPBE has no dispersion term, so can put a state that dispersion binds, as it does a large adsorbed molecule, far too high. The methods' agreement is therefore also counted without it."], "members": [{"member": "CO", "r²SCAN+rVV10": -0.62, "rev-vdW-DF2": -0.6, "RPBE": 0.66}, {"member": "F", "note": "Its own record lists a doubt.", "r²SCAN+rVV10": -1.59, "rev-vdW-DF2": -1.48, "RPBE": -0.3}], "agreement": {"margin": 0.03, "all methods but RPBE": {"on_each_member's_sign": {"agree": 2, "disagree": 0}, "on_each_pair's_order": {"agree": 1, "disagree": 0}}, "all methods": {"on_each_member's_sign": {"agree": 1, "disagree": 1}, "on_each_pair's_order": {"agree": 1, "disagree": 0}}, "rev-vdW-DF2 against r²SCAN+rVV10": {"on_each_member's_sign": {"agree": 2, "disagree": 0}, "on_each_pair's_order": {"agree": 1, "disagree": 0}, "mean_difference": 0.065, "mean_absolute_difference_as_percent_of_the_mean_size": 5.9, "mean_absolute_difference_in_changes_between_members_as_percent_of_their_mean_size": 9.3}, "RPBE against r²SCAN+rVV10": {"on_each_member's_sign": {"agree": 1, "disagree": 1}, "on_each_pair's_order": {"agree": 1, "disagree": 0}, "mean_difference": 1.29, "mean_absolute_difference_as_percent_of_the_mean_size": 116.3, "mean_absolute_difference_in_changes_between_members_as_percent_of_their_mean_size": 1.0}}}]}